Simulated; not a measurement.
{"series": "Al(CH3CH(CH2)CH3)(CH3O)* → Al(CH3CH(CH2)CH3)* + CH3O* (CH3CH(CH2)CH3 is isobutyl, C4H9), on the clean faces of conductors", "what_changes": "the face", "about": "These values are gathered from the members' own records, and the series may have further members that aren't given here. A pair of members is compared in the methods that have both. The methods disagree on it if two put it in opposite orders, each by more than any stated margin, and it's otherwise too close to tell if one is within that margin. Signs are counted likewise. A percentage is null where the mean size is within the margin. Agreement between methods doesn't show that they're right.", "quantities": [{"quantity": "the reaction's energy, in eV", "methods_and_checks": ["Plane-wave PAW DFT. rev-vdW-DF2 made the structures and vibrations, from starts that learned potentials proposed, and r²SCAN+rVV10, optB88-vdW and RPBE are single points on those structures. optB88-vdW is close kin to rev-vdW-DF2, so their agreement shows little, and RPBE has no dispersion, so it binds large fragments too weakly. A star marks what is adsorbed. Each fragment is alone in its cell on a clean face, where a film that grows is crowded and rough. Energies are electronic, with no zero-point energy unless they say so. Against 9 binding energies of H, O and small molecules on Ru, Rh and Ir, derived from measurements, the mean absolute error was 0.33 eV (29% of the mean size) in rev-vdW-DF2, 0.49 (43%) in r²SCAN+rVV10, 0.33 (29%) in optB88-vdW and 0.29 (25%) in RPBE. In rev-vdW-DF2, all of them were too strong. RPBE's error is mostly that of NH₃ and two alkanes, which it binds too weakly or not at all. In rev-vdW-DF2, 7 differences between them of over 0.2 eV (0.61 on average) were 25% off, and 100% had the right sign. So rev-vdW-DF2 missed our pass mark (0.2 eV and 25%, with differences under 50% off and 85% right in sign). Trends between faces are barely tested. No measured case had a halogen, a precursor or a large ligand, or was on Mo or a compound. In all 26 whole reactions that were checked against tabulated enthalpies (of metal halides, carbonyls and RuO₄), all four methods put the way from the gaseous precursor to the film too far uphill, by a mean 1.6 to 1.9 eV a molecule (47% to 57% of the mean size). Their spread doesn't show this error, and how it's shared among the steps is unknown."], "members": [{"member": "Al₃Ta(110)", "rev-vdW-DF2": 0.61, "r²SCAN+rVV10": 0.69, "optB88-vdW": 0.63, "RPBE": 0.55}, {"member": "D0₂₃-ZrAl₃(110)", "rev-vdW-DF2": 0.2, "r²SCAN+rVV10": 0.2, "optB88-vdW": 0.25, "RPBE": 0.14}], "agreement": {"margin": 0.05, "all methods but RPBE": {"on_each_member's_sign": {"agree": 2, "disagree": 0}, "on_each_pair's_order": {"agree": 1, "disagree": 0}}, "all methods": {"on_each_member's_sign": {"agree": 2, "disagree": 0}, "on_each_pair's_order": {"agree": 1, "disagree": 0}}, "r²SCAN+rVV10 against rev-vdW-DF2": {"on_each_member's_sign": {"agree": 2, "disagree": 0}, "on_each_pair's_order": {"agree": 1, "disagree": 0}, "mean_difference": 0.04, "mean_absolute_difference_as_percent_of_the_mean_size": 9.9, "mean_absolute_difference_in_changes_between_members_as_percent_of_their_mean_size": 19.5}, "optB88-vdW against rev-vdW-DF2": {"on_each_member's_sign": {"agree": 2, "disagree": 0}, "on_each_pair's_order": {"agree": 1, "disagree": 0}, "mean_difference": 0.035, "mean_absolute_difference_as_percent_of_the_mean_size": 8.6, "mean_absolute_difference_in_changes_between_members_as_percent_of_their_mean_size": 7.3}, "RPBE against rev-vdW-DF2": {"on_each_member's_sign": {"agree": 2, "disagree": 0}, "on_each_pair's_order": {"agree": 1, "disagree": 0}, "mean_difference": -0.06, "mean_absolute_difference_as_percent_of_the_mean_size": 14.8, "mean_absolute_difference_in_changes_between_members_as_percent_of_their_mean_size": 0.0}}}, {"quantity": "the barrier, as the rise from the reactants to the highest of them, the top and the products, in eV", "methods_and_checks": ["Plane-wave PAW DFT. rev-vdW-DF2 made the structures and vibrations, from starts that learned potentials proposed, and r²SCAN+rVV10, optB88-vdW and RPBE are single points on those structures. optB88-vdW is close kin to rev-vdW-DF2, so their agreement shows little, and RPBE has no dispersion, so it binds large fragments too weakly. A star marks what is adsorbed. Each fragment is alone in its cell on a clean face, where a film that grows is crowded and rough. Energies are electronic, with no zero-point energy unless they say so. Against 15 barriers of small molecules on Ru, Rh, Ir and NiAl, derived from measurements (three are those of functionals that match molecular beams, one of them RPBE), the mean absolute error was 0.41 eV (46% of the mean size) in rev-vdW-DF2, 0.50 (55%) in r²SCAN+rVV10, 0.35 (39%) in optB88-vdW and 0.16 (18%) in RPBE. On average rev-vdW-DF2 put the 7 from the gas 0.56 eV (77%) too low, the 5 splittings on the surface 0.29 eV (31%) too low and the 3 recombinations 0.28 eV (22%) too high. In rev-vdW-DF2, 29 differences between them of over 0.2 eV (0.87 on average) were 58% off, and 86% had the right sign. So rev-vdW-DF2 missed our pass mark (0.2 eV and 25%, with differences under 50% off and 85% right in sign). RPBE met it. Trends between faces are barely tested. No measured case had a halogen, a precursor or a large ligand, or was on Mo or a silicide. In all 26 whole reactions that were checked against tabulated enthalpies (of metal halides, carbonyls and RuO₄), all four methods put the way from the gaseous precursor to the film too far uphill, by a mean 1.6 to 1.9 eV a molecule (47% to 57% of the mean size). Their spread doesn't show this error, and how it's shared among the steps is unknown."], "members": [{"member": "Al₃Ta(110)", "r²SCAN+rVV10": 0.89, "optB88-vdW": 0.81, "RPBE": 0.84}, {"member": "D0₂₃-ZrAl₃(110)", "rev-vdW-DF2": 0.61, "r²SCAN+rVV10": 0.65, "optB88-vdW": 0.65, "RPBE": 0.64}]}]}